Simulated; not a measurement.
{"formula": "Rb4Ge(P2S6)2", "space_group": "C2/c", "property": "an insulator's optical gap, which is its quasiparticle gap less the exciton's binding", "method": {"name": "G₀W₀ with the Bethe–Salpeter equation, starting from the crystal as relaxed in r²SCAN+rVV10", "program": "dft", "as_run": ["Optical gap by G₀W₀ and the Bethe–Salpeter equation, in the DFT code, from r²SCAN's states on its structure from r²SCAN+rVV10. Spin–orbit coupling, phonons and the ions' screening are left out."], "by_quantity": ["optical gap: G₀W₀ and the Bethe–Salpeter equation, for the lowest exciton, which may be dark or indirect"], "in_general": "The lowest singlet exciton's binding energy is taken off G₀W₀'s gap from r²SCAN, which copper can make 1 eV too low. Spin–orbit coupling, phonons and the ions' screening are left out. The result missed 45 measured optical gaps above 3 eV by 0.4 eV on average, against HSE06's 0.8. It was 0.3 eV too high in d⁰ and f⁰ oxides under 5 eV, probably partly because our basis is incomplete, and averaged 0.3 too low above 5 eV. The DFT code calculates the quasiparticle levels and solves the equation. Our own scripts extrapolate both in k-points and basis, subtract the binding from the gap, and use the Wannier–Mott formula for an exciton that is too wide.", "caveats": ["No parameter was fitted to measurement, but r²SCAN is G₀W₀'s usual start here because it came nearest to measured gaps in tests, which may have included this crystal."]}, "notes": ["Optical gap by G₀W₀ and the Bethe–Salpeter equation, in the DFT code, from r²SCAN's states on its structure from r²SCAN+rVV10. Spin–orbit coupling, phonons and the ions' screening are left out."], "structure": {"cell": {"a": 12.175, "b": 7.989, "c": 23.532, "beta": 100.16}, "sites": [["Rb", "8f", 0.0913, 0.0756, 0.1874], ["Rb", "8f", 0.1873, 0.4783, 0.5479], ["Ge", "4e", 0, 0.5268, 0.25], ["P", "8f", 0.0913, 0.2959, 0.8726], ["P", "8f", 0.1483, 0.4357, 0.3843], ["S", "8f", 0.0442, 0.2997, 0.4204], ["S", "8f", 0.0693, 0.3414, 0.6809], ["S", "8f", 0.0705, 0.2141, 0.9484], ["S", "8f", 0.1425, 0.3686, 0.2936], ["S", "8f", 0.1843, 0.1656, 0.8267], ["S", "8f", 0.1938, 0.0624, 0.5779]], "relaxed_in": "r²SCAN+rVV10", "starting_structure": "a measured one from the Crystallography Open Database"}, "values": {"optical_gap_by_G₀W₀_and_the_Bethe–Salpeter_equation_in_eV": 3.14, "energy_of_the_lowest_direct_exciton_by_G₀W₀_and_the_Bethe–Salpeter_equation_in_eV": 3.16, "excess_of_the_least_direct_gap_over_the_band_gap_by_G₀W₀_before_the_exciton_in_eV": 0.03, "binding_energy_of_the_exciton_that_the_optical_gap_counts_in_eV": 0.87, "band_gap_by_G₀W₀_before_the_exciton_in_eV": 4.01, "is_found_to_have_a_dark_or_weak_lowest_exciton_with_no_bright_line_within_0.4_eV_(counted_as_no_if_its_brightness_isn't_calculated)": true}, "notes_on_the_results": {"notes": ["Band gap by G₀W₀: 4.01 eV, indirect, from the zone-boundary point k = (0.5, 0.5, −0.5) to Γ. The least direct gap is 4.03 eV, at Γ. Other k-points, in another valley or along a flat band, lie so near an edge in energy that whether the gap is direct is too close to tell. Taken at face value, the valence band is about as high at a point near k = (0.5, 0, −0.5) as at the zone-boundary point k = (0.5, 0.5, −0.5). In r²SCAN+rVV10 the valence-band top is at a point near k = (0.48, 0, −0.48), where G₀W₀'s band is too near its own top to tell which is higher. Here k is in the reciprocal axes of the conventional cell.", "On r²SCAN's bands, all moved by one shift, the equation binds the lowest singlet exciton by 0.87 eV below the least direct gap, with an electronic permittivity of 3.63 in the random-phase approximation, after numerical corrections to the 0.86 and 0.86 eV that meshes of 9 and 16 k-points give. On G₀W₀'s own levels, by a run on a coarse mesh, that becomes 0.87 eV.", "The lowest singlet is dark, with an oscillator strength under 0.0001 per nm³. It sets the optical gap all the same, since it can still absorb a little, by itself or with a phonon. The first bright line lies about 502 meV above it.", "Optical gap: 3.14 eV, with a numerical error of about 0.06 eV. The binding energy is taken off the band gap, which lies a little under the least direct one."], "on_the_method": {"uncertainty_of_the_calculation": {"optical gap": "0.06 eV"}}}, "run_times": {"this_calculation": ["G₀W₀@r²SCAN quasiparticle energies with their ground state, 3 runs (42 atoms): from 52 s (2 k-points, 2,700 bands, 100 eV screening cutoff) to 2.2 min (3 k-points, 2,700 bands, 100 eV screening cutoff) on 16 vCPUs (AMD EPYC), summing to 4.7 min.", "G₀W₀@r²SCAN quasiparticle energies with their ground state, 3 runs (42 atoms): from 83 s (9 k-points, 2,700 bands, 100 eV screening cutoff) to 19 min (2 k-points, 10,866 bands, 260 eV screening cutoff) on 60 vCPUs (AMD EPYC), summing to 25 min.", "r²SCAN+rVV10 single point with band energies (42 atoms, 12 k-points, bands at 3 k-points): 11 s on 16 vCPUs (AMD EPYC).", "r²SCAN single point, 2 runs (42 atoms): 6 s (12 k-points) and 11 s (36 k-points) on 16 vCPUs (AMD EPYC).", "r²SCAN single point with band energies, 4 runs (42 atoms): from 16 s (12 k-points, bands at 15 k-points) to 63 s (36 k-points, bands at 6 k-points) on 16 vCPUs (AMD EPYC), summing to 2.1 min.", "r²SCAN DFPT permittivity and Born charges with their ground state (42 atoms, 24 k-points, 96-point k-mesh for the field's response in a reduced basis): 8.5 min on 16 vCPUs (AMD EPYC).", "BSE@r²SCAN singlet and triplet excitons with their ground state and RPA screening, 3 runs (42 atoms, 50 valence and 12 conduction bands, 905 empty bands in the screening, 50 eV screening cutoff): from 8.8 min (9 k-points) to 13 min (16 k-points) on 16 vCPUs (AMD EPYC), summing to 31 min.", "BSE@r²SCAN singlet and triplet excitons with their ground state and RPA screening (42 atoms, 9 k-points, 75 valence and 47 conduction bands, 2,952 empty bands in the screening, 110 eV screening cutoff): 15 min on 32 vCPUs (AMD EPYC).", "BSE@G₀W₀@r²SCAN singlet exciton with its quasiparticle energies and ground state (42 atoms, 9 k-points, 50 valence and 12 conduction bands, 2,558 empty bands in the screening, 100 eV screening cutoff): 3.3 h on 16 vCPUs (Intel Xeon).", "Together these used 99 vCPU-hours."]}}